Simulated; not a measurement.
{"formula": "BaAg2O2", "space_group": "I4_1/amd", "property": "Bader charges", "method": {"name": "r²SCAN, with Bader's analysis of the density", "program": "our DFT code", "known_error": "In our tests on over 100 crystals, our DFT code's and VASP's mean charges of an element differed by 0.01 e in the median, and by about 0.3 e at most, in perchlorates, where our DFT code's match a calculation with all the electrons."}, "notes": ["A Bader charge is not an oxidation state: in a salt it's usually smaller, and in an alloy it also counts how the atoms share the space.", "Our own script averages the atoms' charges, and gives any maximum of the density on a bond between two like atoms of a non-metal or metalloid to those atoms.", "The remaining notes are on the crystal's structure and ground state.", "r²SCAN puts Cu's and Ag's filled d levels too high, so such a compound's gap is typically 0.8 to 1.5 eV too narrow, and can close."], "structure": {"origin_choice": 2, "cell": {"a": 5.856, "c": 10.812}, "sites": [["Ag", "8c", 0, 0, 1], ["Ba", "4b", 0, 0.25, 0.375], ["O", "8e", 0, 0.25, 0.1363]], "relaxed_in": "r²SCAN", "starting_structure": "a calculated one from the Open Quantum Materials Database"}, "values": {"mean_charges_e": {"Ag": 0.42, "Ba": 1.54, "O": -1.19}, "mean_basin_volumes_Å3": {"Ag": 20.5, "Ba": 23.9, "O": 13.9}}, "ground_state": {"method": "r²SCAN", "program": "our DFT code", "energy_above_hull_meV_per_atom": 17, "magnetic_order": "none"}, "notes_on_the_results": {"notes": ["The remaining notes are on the crystal's structure and ground state.", "The crystal's relaxation began in space group C2/c with 10 atoms in the primitive cell, and ended within 0.03 Å of the higher symmetry of space group I4_1/amd."]}, "run_times": {"this_property": ["Our DFT code, r²SCAN single point with Bader charges (10 atoms, 200 k-points): 21 s on 4 vCPUs (AMD EPYC)."]}}